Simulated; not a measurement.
{"property": "core-level binding energies and their shifts (XPS)", "surface": "bare NiAl(110)", "species": "WCl6 (tungsten hexachloride), after a reaction on the surface. It is split into Cl4W (bonded to the surface's Al and Ni) and 2 × Cl (bonded to the surface's Al and Ni). Within the adsorbate 2 W–Cl bonds opened.", "structure_from": "r²SCAN+rVV10 in our DFT code relaxed it, after a search with a learned potential. That search was for the whole adsorbate and met this product on the way, so other products may lie lower, and the barrier to it wasn't calculated. In that functional it lies at -3.71 eV from the clean slab and the free adsorbate.", "series": ["Core levels of the products of the adsorption of compounds of W on bare NiAl(110), changing the ligands", "Core levels of the products of the adsorption of WCl6 on bare silicides and aluminides, changing the compound"], "slab": "The slab was cut from the bulk crystal, with 4 atomic layers. The lowest 2 are held at the bulk's places. Here its cell has 32 Ni, 32 Al, W and 6 Cl in all, on 0.92 nm², which makes 1.08 of the added species per nm².", "definition": "A binding energy is the energy that takes one electron out of that atom's core shell, with the other electrons relaxed and the nuclei held, as in the main line of an X-ray photoelectron spectrum (XPS). It counts from the Fermi level. For a shift from a gas, the clean face's work function is added. A shift is this line less the other, so that a positive one is a higher binding energy. Its initial-state part is the change in the depth of the shell's Kohn–Sham level without a hole, and its final-state part is the rest, which is negative where the hole is better screened. Satellites, multiplets and vibrations are left out.", "method": "Plane-wave PAW DFT in VASP 6.6.1, in r²SCAN, RPBE and PBEsol, all on that one structure, with a cutoff of 450 eV, real-space projectors, Gaussian smearing of 0.15 eV, a Γ-centred 3×3 mesh, and the Coulomb kernel cut off across the vacuum. The PAW files are Ni, Al_GW, W_sv_GW and Cl_GW. Each energy is the difference of two self-consistent total energies, with and without the hole (ΔSCF). The hole is spherical and has no spin, and the rest of the core is frozen. The runs have no spin. The electron goes to the Fermi level. Our own classical correction, for a charge and its mirror image with the calculated dipole, takes out the repulsion of the hole's periodic images. Charges are Bader's, from critic2, and count the hole's own. They're only a rough guide to a shift, since a hole makes its atom's basin swell, and the border between two atoms of one element moves easily. So a species' gain of Bader electrons overstates what the hole draws from the slab, most of all where its atom is bonded to the surface. A bond here is a distance within about 0.4 Å of the sum of two covalent radii.", "scale": "The calculation gives only differences, so each functional is made to match one measured line of each element, which no shift depends on: W 4f7/2 at 31.4 eV from the Fermi level in tungsten (as given by the X-Ray Data Booklet); Cl 2p3/2 at 207.39 eV in HCl gas (as given by Beach, 1985); Al 2p3/2 at 72.7 eV from the Fermi level in aluminium (as given by Preobrajenski et al., 2021); Ni 2p3/2 at 852.8 eV from the Fermi level in NiAl (as given by Hsu et al., 1988).", "known_errors": "Our lab check was on faces of metals, clean and with atoms or small molecules. r²SCAN missed 19 measured shifts of the substrate's own top atoms by 0.07 eV on average, or 20% of their mean size (RPBE by 0.06 eV and PBEsol by 0.06 eV), and by 0.1 at most, and had the right sign in 15 of the 15 of 0.2 eV or more. It missed 34 binding energies by 0.20 eV on average, or 0.05% (RPBE by 0.26 eV and PBEsol by 0.27 eV), and by 0.7 at most. In a change of those from one species or surface to another it missed by 0.29 eV, or 23% of the changes' mean size. That met our own marks. It had no case like this one, with such a species on this sort of substrate, so these values' errors may be larger. A transition metal's own line in a compound is less sure: r²SCAN missed 6 measured shifts of Ti, Cr, Fe and Co between gases by 0.45 eV on average, or 18% (HSE06 by 0.30 eV). The scale of W and Al is set in a metallic crystal, and carries over to other materials less well. On such scales r²SCAN's binding energies of gases were off from measurements by -0.1 to +0.1 eV for Sn, -1.2 to -0.3 eV for Ti, -1.1 to -0.3 eV for Cr, +0.3 to +0.4 eV for Fe and +0.2 to +0.9 eV for Co (at most 0.3%), and no other element was tested. A distance between such a line and another element's has that error too, and shifts between like compounds should be surer. On the molecules by which we chose the PAW files, r²SCAN's shifts differed on average from those of all-electron PySCF, whose whole core relaxes, by 0.07 eV for W (1%; 4 molecules; 0.03 eV in the final-state part alone), 0.09 eV for Cl (3%; 7 molecules; 0.03 eV in the final-state part alone), 0.15 eV for Al (6%; 6 molecules; 0.09 eV in the final-state part alone) and 0.08 eV for Ni (8%; 3 molecules; 0.23 eV in the final-state part alone). In tests on Al, Cu or Ru, a line moved by 0.02 eV on average and 0.07 at most with the holes twice as far apart, at the same coverage (6 holes, in PBEsol); by 0.01 eV on average and 0.02 at most with a finer k-mesh (6 holes, in PBEsol); by 0.04 eV on average and 0.14 at most with a cutoff of 600 eV and exact projectors (6 holes, in r²SCAN). At the top of a tall species the holes' distance moved one by 0.11 eV. No thicker slab of a metal was tested. No shift of a surface species from a free molecule was checked against measurements, and such a one also has the error of the face's vacuum level. The lines are for this coverage, and include the field of the species in the other cells. In three PBEsol tests outside metals, a quarter of the coverage moved a line by 0.14 to 0.37 eV, or 14 to 27% of the species' change to the vacuum level. A line also depends on its structure: bonds 0.02 Å shorter moved one molecule's Hf 4f by 0.22 eV.", "not_calculated": "The lines of 1 further sort of atom in or beside the species.", "substrate": {"about": "Its own lines are of a hole in a supercell of 128 atoms of the bulk crystal, at the slab's calculated lattice. The scales' crystals have lattices of their own, so even a pure metal's line can differ a little from the one that sets its scale.", "binding_energy_eV": {"Ni 2p3/2": {"r²SCAN": 852.87, "RPBE": 852.87, "PBEsol": 852.87}, "Al 2p3/2": {"r²SCAN": 72.42, "RPBE": 72.48, "PBEsol": 72.46}}, "clean_face's_work_function_eV": {"r²SCAN": 4.83, "RPBE": 4.62, "PBEsol": 4.81}, "work_function_with_the_species_in_r²SCAN_eV": 4.75}, "lines": [{"line": "W 4f7/2", "atom": "W1", "which_is": "W in Cl4W, bonded to 4 Cl, and to Ni and Al of the surface", "atoms_like_it_with_itself": 1, "bond_lengths_ang": {"Cl": [2.36, 2.37, 2.38, 2.39], "surface Ni": [2.23], "surface Al": [3.14]}, "height_over_the_clean_face's_outermost_heavy_atom_ang": 2.0, "binding_energy_eV": {"r²SCAN": 31.88, "RPBE": 31.91, "PBEsol": 31.92}, "shifts": [{"from": "free WCl6's W bonded to 6 Cl", "eV": {"r²SCAN": -6.47, "RPBE": -6.12, "PBEsol": -5.89}, "initial-state_part_in_r²SCAN_eV": -3.09, "final-state_part_in_r²SCAN_eV": -3.38}], "in_r²SCAN": {"bader_charge_without_and_with_the_hole_e": [1.43, 0.97], "species'_gain_of_bader_electrons_with_the_hole": 1.33, "correction_for_the_hole's_images_already_included_eV": 0.0}}, {"line": "Cl 2p3/2", "atom": "Cl2", "which_is": "Cl, bonded to Al and 2 Ni of the surface", "atoms_like_it_with_itself": 1, "bond_lengths_ang": {"surface Al": [2.3], "surface Ni": [2.37, 2.49]}, "height_over_the_clean_face's_outermost_heavy_atom_ang": 1.6, "binding_energy_eV": {"r²SCAN": 198.99, "RPBE": 199.01, "PBEsol": 199.07}, "shifts": [{"from": "free WCl6's Cl bonded to W", "eV": {"r²SCAN": -1.88, "RPBE": -1.96, "PBEsol": -1.81}, "initial-state_part_in_r²SCAN_eV": 0.32, "final-state_part_in_r²SCAN_eV": -2.2}], "in_r²SCAN": {"bader_charge_without_and_with_the_hole_e": [-0.69, -0.12], "species'_gain_of_bader_electrons_with_the_hole": 0.55, "correction_for_the_hole's_images_already_included_eV": 0.0}}, {"line": "Cl 2p3/2", "atom": "Cl3", "which_is": "Cl, bonded to Al and Ni of the surface", "atoms_like_it_with_itself": 1, "bond_lengths_ang": {"surface Al": [2.28], "surface Ni": [2.35]}, "height_over_the_clean_face's_outermost_heavy_atom_ang": 1.8, "binding_energy_eV": {"r²SCAN": 198.61, "RPBE": 198.64, "PBEsol": 198.69}, "shifts": [{"from": "free WCl6's Cl bonded to W", "eV": {"r²SCAN": -2.25, "RPBE": -2.33, "PBEsol": -2.18}, "initial-state_part_in_r²SCAN_eV": -0.14, "final-state_part_in_r²SCAN_eV": -2.11}], "in_r²SCAN": {"bader_charge_without_and_with_the_hole_e": [-0.7, -0.1], "species'_gain_of_bader_electrons_with_the_hole": 0.54, "correction_for_the_hole's_images_already_included_eV": 0.0}}, {"line": "Cl 2p3/2", "atom": "Cl4", "which_is": "Cl in Cl4W, bonded to W, and to Al of the surface", "atoms_like_it_with_itself": 4, "bond_lengths_ang": {"W": [2.37], "surface Al": [2.52]}, "height_over_the_clean_face's_outermost_heavy_atom_ang": 2.6, "binding_energy_eV": {"r²SCAN": 198.79, "RPBE": 198.87, "PBEsol": 198.92}, "shifts": [{"from": "free WCl6's Cl bonded to W", "eV": {"r²SCAN": -2.07, "RPBE": -2.1, "PBEsol": -1.95}, "initial-state_part_in_r²SCAN_eV": 0.02, "final-state_part_in_r²SCAN_eV": -2.09}], "in_r²SCAN": {"bader_charge_without_and_with_the_hole_e": [-0.65, -0.08], "species'_gain_of_bader_electrons_with_the_hole": 0.76, "range_of_the_like_atoms'_initial-state_shifts_from_this_one_eV": [-0.02, 0.06], "correction_for_the_hole's_images_already_included_eV": -0.01}}, {"line": "Al 2p3/2", "atom": "Al5", "which_is": "surface Al bonded to 6 Ni and 3 Al, and to Cl and W of the species", "atoms_like_it_with_itself": 1, "bond_lengths_ang": {"Ni": [2.47, 2.48, 2.49, 2.54, 2.58, 2.6], "Al": [2.84, 2.9, 2.95], "species Cl": [2.49], "species W": [3.14]}, "height_over_the_clean_face's_outermost_heavy_atom_ang": 0.1, "binding_energy_eV": {"r²SCAN": 72.92, "RPBE": 72.95, "PBEsol": 72.93}, "shifts": [{"from": "the substrate's own line", "eV": {"r²SCAN": 0.49, "RPBE": 0.47, "PBEsol": 0.48}, "initial-state_part_in_r²SCAN_eV": 0.63, "final-state_part_in_r²SCAN_eV": -0.14}], "in_r²SCAN": {"bader_charge_without_and_with_the_hole_e": [1.75, 0.25], "correction_for_the_hole's_images_already_included_eV": 0.0}}, {"line": "Ni 2p3/2", "atom": "Ni6", "which_is": "surface Ni bonded to 6 Al and 4 Ni, and to Cl of the species", "atoms_like_it_with_itself": 3, "bond_lengths_ang": {"Al": [2.38, 2.42, 2.43, 2.46, 2.49, 2.64], "Ni": [2.77, 2.78, 2.87, 2.88], "species Cl": [2.37]}, "height_over_the_clean_face's_outermost_heavy_atom_ang": -0.2, "binding_energy_eV": {"r²SCAN": 852.55, "RPBE": 852.55, "PBEsol": 852.55}, "shifts": [{"from": "the substrate's own line", "eV": {"r²SCAN": -0.32, "RPBE": -0.33, "PBEsol": -0.32}, "initial-state_part_in_r²SCAN_eV": -0.37, "final-state_part_in_r²SCAN_eV": 0.05}], "in_r²SCAN": {"bader_charge_without_and_with_the_hole_e": [-1.41, -0.66], "range_of_the_like_atoms'_initial-state_shifts_from_this_one_eV": [-0.15, 0.19], "correction_for_the_hole's_images_already_included_eV": 0.0}}, {"line": "Ni 2p3/2", "atom": "Ni7", "which_is": "surface Ni bonded to 6 Al and 4 Ni, and to W of the species", "atoms_like_it_with_itself": 1, "bond_lengths_ang": {"Al": [2.4, 2.42, 2.47, 2.5, 2.51, 2.54], "Ni": [2.74, 2.74, 2.77, 2.9], "species W": [2.23]}, "height_over_the_clean_face's_outermost_heavy_atom_ang": -0.2, "binding_energy_eV": {"r²SCAN": 853.57, "RPBE": 853.52, "PBEsol": 853.49}, "shifts": [{"from": "the substrate's own line", "eV": {"r²SCAN": 0.7, "RPBE": 0.64, "PBEsol": 0.62}, "initial-state_part_in_r²SCAN_eV": 0.91, "final-state_part_in_r²SCAN_eV": -0.21}], "in_r²SCAN": {"bader_charge_without_and_with_the_hole_e": [-1.97, -1.25], "correction_for_the_hole's_images_already_included_eV": 0.0}}, {"line": "Al 2p3/2", "atom": "Al8", "which_is": "surface Al bonded to 6 Ni and 4 Al, and to Cl of the species", "atoms_like_it_with_itself": 3, "bond_lengths_ang": {"Ni": [2.41, 2.45, 2.46, 2.47, 2.54, 2.64], "Al": [2.79, 2.85, 2.94, 2.96], "species Cl": [2.3]}, "height_over_the_clean_face's_outermost_heavy_atom_ang": -0.1, "binding_energy_eV": {"r²SCAN": 72.88, "RPBE": 72.91, "PBEsol": 72.9}, "shifts": [{"from": "the substrate's own line", "eV": {"r²SCAN": 0.46, "RPBE": 0.43, "PBEsol": 0.44}, "initial-state_part_in_r²SCAN_eV": 0.59, "final-state_part_in_r²SCAN_eV": -0.13}], "in_r²SCAN": {"bader_charge_without_and_with_the_hole_e": [1.78, 0.32], "range_of_the_like_atoms'_initial-state_shifts_from_this_one_eV": [-0.11, 0.12], "correction_for_the_hole's_images_already_included_eV": 0.0}}], "agreement_of_the_functionals": {"shifts_whose_sign_they_agree_on": 8, "shifts_whose_sign_they_disagree_on": 0, "their_mean_span": "0.14 eV, or 8% of the shifts' mean size"}, "clean_face's_top_atoms'_binding_energies_in_r²SCAN_eV": ["Al bonded to 6 Ni and 4 Al, 0.0 Å deep: 72.25", "Ni bonded to 6 Al and 4 Ni, 0.2 Å deep: 852.50", "Al bonded to 8 Ni and 6 Al, 2.1 Å deep: 72.27", "Ni bonded to 8 Al and 6 Ni, 2.1 Å deep: 852.83"], "structure": {"about": "In Å, with z along the outward normal. The atoms with lines are numbered, and the rest of the species and the slab's nearest atoms follow.", "cell_ang": [[11.43, 0.0, 0.0], [-5.715, 8.082, 0.0], [0.0, 0.0, 19.0]], "atoms": ["W1 0.00 0.00 0.00", "Cl2 -4.45 -0.61 -0.39", "Cl3 -6.74 -3.18 -0.22", "Cl4 -1.50 -1.74 0.58", "Al5 1.38 2.06 -1.92", "Ni6 -5.82 0.04 -2.21", "Ni7 -0.03 -0.03 -2.23", "Al8 -4.31 -2.13 -2.11", "Cl 1.50 1.76 0.54", "Cl 1.69 -1.55 0.56", "Cl -1.72 1.59 0.50", "Al -7.26 -1.94 -2.06", "Ni -5.83 -4.08 -2.19", "Al -7.22 0.01 -4.14", "Al 1.36 0.00 -4.19", "Ni -2.86 -4.05 -2.27", "Al -1.50 -0.01 -4.16", "Al -4.37 -0.02 -4.16", "Al -7.21 2.02 -2.05", "Ni -2.90 -2.03 -4.11", "Ni -5.80 -2.03 -4.07", "Al 1.34 -2.07 -1.95", "Ni -2.93 -0.01 -2.28", "Ni 2.74 0.01 -2.27", "Al -1.52 1.97 -1.95", "Al -4.39 2.08 -2.11", "Al -1.46 -2.07 -1.92", "Ni -0.07 2.02 -4.06", "Ni 2.76 2.03 -4.13", "Ni -0.07 -2.01 -4.12", "Ni -5.79 2.00 -4.16", "Al -4.38 -4.06 -4.13", "Ni -2.99 4.02 -2.27"]}, "run_times": ["the ground state of a slab in VASP, in PBEsol and then RPBE and then r²SCAN (71 atoms): 1,373 s on 16 vCPUs (AMD EPYC).", "a core hole of a slab in VASP, in PBEsol and then RPBE and then r²SCAN, 8 runs (71 atoms): 994 to 1,754 s each on 16 vCPUs (AMD EPYC, Intel Xeon)."]}